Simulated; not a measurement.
{"formula": "Y6ScMg5", "space_group": "Immm", "property": "relaxed structure and formation energy", "method": {"name": "r²SCAN", "program": "dft", "known_error": "On alloys and other crystals with few anions or none in our tests, it missed measured formation enthalpies by 0.05 eV per atom and volumes by 1.5% on average. Its competing phases and elements may have used any of our builds. Put on one zero, their energies agreed within 0.13 meV per atom in nine of ten, but about one magnetic run in fifty ended in another state."}, "notes": ["A learned potential took the relaxation's first steps, and DFT finished it. No distortion of lower symmetry was looked for, except any that an order of spins or orbitals brings, so the crystal may be unstable against one.", "The hull is built from a list of measured and predicted phases of these elements, in the same method. Most of those were relaxed by a learned potential and then loosely by DFT, which in a few left the potential's cell as it was.", "In our tests the cohesive energies of 22 transition metals missed by 0.4 eV per atom on average, and a compound carries its elements' errors in proportion.", "The states at the Fermi level are averaged over about 0.1 eV.", "A label such as Y1 counts that element's sites, in the structure's order.", "The formation energy is relative to hcp Y (ferromagnetic in r²SCAN, unlike the real metal; the moments lower that metal by about 40 meV per Y atom), hcp Sc (ferromagnetic in r²SCAN, unlike the real metal; the moments lower that metal by about 40 meV per Sc atom) and hcp Mg.", "Our list of phases has no other structure of this formula, so none was compared."], "caution": "Some of these results are doubtful; see the notes after them.", "values": {"formation_energy_eV_per_atom": -0.062, "energy_above_hull_meV_per_atom": 32, "cohesive_energy_eV_per_atom": 3.17, "band_gap_eV": 0.0, "states_at_fermi_level_per_eV_per_atom": 1.11, "unenhanced_sommerfeld_coefficient_mJ_per_K2_per_mol_of_atoms": 2.62, "density_g_per_cm3": 3.45, "volume_Å3_per_atom": 28.04, "magnetic_order": "ferromagnetic", "kind_of_order_is_decided_in_this_method": true, "net_moment_μB_per_formula_unit": 0.51, "dimensions_of_bonding": 3, "is_polar": false, "nearest_neighbours_Å": {"Y–Mg": 3.27, "Y–Sc": 3.32}, "neighbours": {"Y1": "6 Mg (2 at 3.27, 2 at 3.30 and 2 at 3.31 Å), 2 Sc at 3.32 Å and 6 Y (1 at 3.80, 4 at 3.83 and 1 at 3.87 Å)", "Y2": "7 Mg (5 at 3.31, 1 at 3.33 and 1 at 3.37 Å), 1 Sc at 3.33 Å and 6 Y (2 at 3.80, 3 at 3.83 and 1 at 3.84 Å)", "Sc": "8 Y (4 at 3.32 and 4 at 3.33 Å) and 6 Mg (4 at 3.77 and 2 at 3.84 Å)", "Mg1": "8 Y (4 at 3.30 and 4 at 3.33 Å), 4 Mg at 3.82 Å and 2 Sc at 3.84 Å", "Mg2": "8 Y (2 at 3.27, 4 at 3.31 and 2 at 3.37 Å) and 2 Sc at 3.77 Å", "Mg3": "8 Y at 3.31 Å [cube]"}, "lowest_mixture_of_other_formulas": [{"formula": "YMg", "space_group": "Pm-3m", "share_of_atoms": 0.833, "formation_energy_eV_per_atom": -0.112, "structure_is_from": "the Materials Project"}, {"formula": "Sc", "share_of_atoms": 0.083}, {"formula": "Y", "share_of_atoms": 0.083}], "energy_above_that_mixture_meV_per_atom": 32}, "structure": {"cell": {"a": 5.395, "b": 7.67, "c": 16.261}, "sites": [["Y", "4g", 0, 0.2523, 0], ["Y", "8l", 0, 0.2494, 0.3325], ["Sc", "2b", 0, 0.5, 0.5], ["Mg", "2c", 0.5, 0.5, 0], ["Mg", "4i", 0, 0, 0.1622], ["Mg", "4j", 0.5, 0, 0.3336]], "relaxed_in": "r²SCAN", "before_relaxation": {"source": "a calculated one from the Alexandria database", "space_group": "Immm", "cell": {"a": 5.359, "b": 7.691, "c": 16.147}, "sites": [["Y", "4g", 0, 0.2519, 0], ["Y", "8l", 0, 0.2492, 0.3334], ["Sc", "2b", 0, 0.5, 0.5], ["Mg", "2c", 0.5, 0.5, 0], ["Mg", "4i", 0, 0, 0.1628], ["Mg", "4j", 0.5, 0, 0.3328]]}}, "notes_on_the_results": {"notes": ["DFT often gives a metal weak moments that the real one lacks, so this one's may not be real."]}, "run_times": {"relaxation_and_ground_state": ["The learned potential PET-MAD, first guess at the structure, which DFT may not use (12 atoms): 13 s on 4 vCPUs (AMD EPYC).", "r²SCAN single point, 3 runs (12 atoms): from 11 s (120 k-points, light settings) to 27 s (243 k-points) on 4 vCPUs (AMD EPYC), summing to 59 s.", "r²SCAN single point, 7 runs (12 atoms, spin-polarised): from 12 s to 47 s (both of those: 120 k-points, light settings) on 16 vCPUs (AMD EPYC), summing to 2.9 min.", "r²SCAN relaxation (12 atoms, 135 k-points, spin-polarised, 4 steps): 30 s on 16 vCPUs (AMD EPYC).", "r²SCAN single point with band energies (12 atoms, 243 k-points, bands at 110 k-points, spin-polarised): 34 s on 16 vCPUs (AMD EPYC).", "Together these used 69 vCPU-minutes."]}}